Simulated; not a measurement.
{"series": "A molecule breaks one of a surface atom's bonds (the etchant: H₂O; the surface: amorphous SiO₂ with 4.1 OH per nm²; the site: 3; the bond: to *O (a back bond); the atom's end groups: (OH); the atom's bonds to the solid: 3)", "what_changes": "the proton's relay", "about": "These values are gathered from the members' own records, and the series may have further members that aren't given here. A pair of members is compared in the methods that have both. The methods disagree on it if two put it in opposite orders, each by more than any stated margin, and it's otherwise too close to tell if one is within that margin. Signs are counted likewise. A percentage is null where the mean size is within the margin. Agreement between methods doesn't show that they're right.", "quantities": [{"quantity": "the adsorption energy, in eV"}, {"quantity": "the reaction energy, in eV", "methods_and_checks": ["Plane-wave PAW DFT on slabs in VASP 6.6.1, with no zero-point terms. A learned potential proposed the structures, r²SCAN+rVV10 converged them, and any other method is a single point on those. Where 17 saddles from the same search were set against experiments, mostly for small molecules on silicon and metals, r²SCAN+rVV10's energy from the gas was off by 0.38 eV on average (70% of their mean size), and too low in 16. Against seven measured activation energies of eliminations from silanes, halodisilanes and germanes in the gas, r²SCAN+rVV10 with zero-point terms was off by 0.18 eV on average (8%), and missed our mark on the changes between like reactions (0.28 eV off, or about 100% of their mean size). On those molecules ωB97M-V (7%) and CCSD(T) (5%) met our marks. The highest step of one atom's removal didn't predict the measured activation energies of eight whole etches of Si and SiO₂, and missed our mark. Three of those, all by halogens or their atoms, had a stage for which no path to a stable product was found, and the other five were off by 0.8 eV on average (about 80%). These checks, and any counts of repeated searches, are from calculations in our DFT code, another code. The quickest 26 of 28 steps that were searched afresh in both codes had the same sort of outcome, though in one a search found only a part of the path. Their r²SCAN+rVV10 barriers and other energies differed by a mean 0.018 eV (under 2%), and by at most 0.05 eV but for two reaction energies (0.13 and 0.28 eV), whose searches probably found different products. The other 2 weren't compared. RPBE has no dispersion term, so can put a state that dispersion binds, as it does a large adsorbed molecule, far too high. The methods' agreement is therefore also counted without it. A value “on a cluster” is a hybrid's on the slab, corrected to the named method on a cluster that is cut from it, and so isn't independent of that hybrid's. A relay comes back unchanged, so it can't change this energy. Any differences here only show which forms of the surface and the product each case's search found."], "members": [{"member": "H₂O", "note": "Its own record lists a doubt. It's to the lowest product found, which is at another bond or site than the path. The path's own is -0.61 eV in r²SCAN+rVV10.", "r²SCAN+rVV10": -1.29, "HSE06-D3(BJ)": -1.18, "rev-vdW-DF2": -1.18, "RPBE": -0.79}, {"member": "a group of the surface", "note": "Its own record lists a doubt. It's to the lowest product found, which is at another bond or site than the path. The path's own is +0.26 eV in r²SCAN+rVV10. ", "r²SCAN+rVV10": -1.21, "HSE06-D3(BJ)": -1.13, "rev-vdW-DF2": -1.11, "RPBE": -0.84}], "agreement": {"margin": 0.03, "all methods but RPBE": {"on_each_member's_sign": {"agree": 2, "disagree": 0}, "on_each_pair's_order": {"agree": 1, "disagree": 0}}, "all methods": {"on_each_member's_sign": {"agree": 2, "disagree": 0}, "on_each_pair's_order": {"agree": 0, "disagree": 1}}, "HSE06-D3(BJ) against r²SCAN+rVV10": {"on_each_member's_sign": {"agree": 2, "disagree": 0}, "on_each_pair's_order": {"agree": 1, "disagree": 0}, "mean_difference": 0.095, "mean_absolute_difference_as_percent_of_the_mean_size": 7.6, "mean_absolute_difference_in_changes_between_members_as_percent_of_their_mean_size": 37.5}, "rev-vdW-DF2 against r²SCAN+rVV10": {"on_each_member's_sign": {"agree": 2, "disagree": 0}, "on_each_pair's_order": {"agree": 1, "disagree": 0}, "mean_difference": 0.105, "mean_absolute_difference_as_percent_of_the_mean_size": 8.4, "mean_absolute_difference_in_changes_between_members_as_percent_of_their_mean_size": 12.5}, "RPBE against r²SCAN+rVV10": {"on_each_member's_sign": {"agree": 2, "disagree": 0}, "on_each_pair's_order": {"agree": 0, "disagree": 1}, "mean_difference": 0.435, "mean_absolute_difference_as_percent_of_the_mean_size": 34.8, "mean_absolute_difference_in_changes_between_members_as_percent_of_their_mean_size": 162.5}}}]}